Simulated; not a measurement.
{"formula": "C15H10F3NO2", "space_group": "P2_1", "property": "orbital make-up of the electronic states", "method": {"name": "r²SCAN+rVV10, with Löwdin's projections of the states", "program": "our DFT code", "known_error": "In our tests on 61 crystals, our DFT code and VASP agreed within 0.05 eV on a centre and 1 point on a share nine times in ten, but another choice of orbitals often changes a share by 10 to 60% of itself, and typically moves a centre by 0.1 eV, or by 0.3 for an early metal's d and 0.7 for a metal's p."}, "notes": ["Our DFT code projects the states on free atoms' orbitals, made orthogonal by Löwdin's method, and our own script averages over energy, so counts and shares are approximate.", "A shell's centre is the mean energy of the middle 80% of its filled states, over all its element's atoms, and its marks are the means around their 10% and 90% points. Its count includes its share of the bonds, so a formally empty shell has one too.", "Energies are from the valence-band top, and states are counted down to −12 eV. A shell may have gaps between its marks, so its centre is a mean and needn't be a level. Weight in a distant band can pull a mark far out, and the centre too.", "The shares of the highest filled and the lowest empty state are means over any states that are degenerate with them. Those within 0.3 eV can differ, since a flatter band nearby can outweigh that state.", "The rest of the states lies in shells that aren't named, such as most elements' outer s, or in no orbital, as between the atoms.", "The remaining notes are on the crystal's structure and ground state.", "In a crystal of molecules, the gap in r²SCAN+rVV10 was typically 35 to 45% narrower than by G₀W₀ in our tests."], "caution": "Some of these results are doubtful; see the notes after them.", "values": {"filled_shells": {"C 2p": {"electrons_per_atom": 2.7, "centre_eV": -5.21, "lower_mark_eV": -9.9, "upper_mark_eV": -1.4}, "H 1s": {"electrons_per_atom": 0.7, "centre_eV": -5.68, "lower_mark_eV": -9.8, "upper_mark_eV": -3.0}, "O 2p": {"electrons_per_atom": 4.3, "centre_eV": -3.64, "lower_mark_eV": -7.7, "upper_mark_eV": -1.0}, "N 2p": {"electrons_per_atom": 2.8, "centre_eV": -5.89, "lower_mark_eV": -10.8, "upper_mark_eV": -0.6}, "F 2p": {"electrons_per_atom": 5.1, "centre_eV": -6.1, "lower_mark_eV": -9.6, "upper_mark_eV": -4.3}}, "shares_within_0.3_eV_of_the_valence_band_top_percent": {"C 2p": 69, "O 2p": 15, "N 2p": 14, "the rest": 1}, "shares_within_0.3_eV_of_the_conduction_band_bottom_percent": {"C 2p": 87, "O 2p": 5, "N 2p": 3, "F 2p": 1, "the rest": 4}, "shares_of_the_highest_filled_state_percent": {"C 2p": 72, "O 2p": 14, "N 2p": 13, "the rest": 1}, "shares_of_the_lowest_empty_state_percent": {"C 2p": 85, "O 2p": 6, "N 2p": 4, "F 2p": 1, "the rest": 4}}, "structure": {"cell": {"a": 8.556, "b": 5.58, "c": 12.506, "beta": 99.79}, "sites": [["C", "2a", 0.017, 0, 0.0975], ["C", "2a", 0.0315, 0.5358, 0.2819], ["C", "2a", 0.0289, 0.6865, 0.8398], ["C", "2a", 0.0839, 0.3426, 0.2184], ["C", "2a", 0.071, 0.4021, 0.5946], ["C", "2a", 0.0874, 0.8897, 0.3939], ["C", "2a", 0.1381, 0.7039, 0.3358], ["C", "2a", 0.1322, 0.0607, 0.7131], ["C", "2a", 0.1753, 0.9664, 0.0923], ["C", "2a", 0.1821, 0.2378, 0.6449], ["C", "2a", 0.1977, 0.7187, 0.8396], ["C", "2a", 0.2443, 0.3022, 0.2129], ["C", "2a", 0.2892, 0.1185, 0.1504], ["C", "2a", 0.3453, 0.2531, 0.6139], ["C", "2a", 0.4515, 0.0722, 0.8901], ["H", "2a", 0.0742, 0.3848, 0.9463], ["H", "2a", 0.109, 0.5402, 0.5439], ["H", "2a", 0.1708, 1.0226, 0.4317], ["H", "2a", 0.211, 0.821, 0.0443], ["H", "2a", 0.2626, 0.6912, 0.3303], ["H", "2a", 0.3363, 0.4119, 0.2589], ["H", "2a", 0.3805, 0.2315, 0.8977], ["H", "2a", 0.4141, 0.0939, 0.1473], ["H", "2a", 0.4499, 0.947, 0.9566], ["H", "2a", 0.4267, 0.6216, 0.1135], ["O", "2a", 0.3027, 0.5985, 0.8935], ["O", "2a", 0.3962, 0.9552, 0.7874], ["N", "2a", 0.2366, 0.9072, 0.777], ["F", "2a", 0.3409, 0.3913, 0.5246], ["F", "2a", 0.3997, 0.0384, 0.5874], ["F", "2a", 0.4573, 0.3529, 0.6898]], "relaxed_in": "r²SCAN+rVV10", "starting_structure": "a measured one from the Crystallography Open Database"}, "ground_state": {"method": "r²SCAN+rVV10", "program": "our DFT code", "energy_above_hull_meV_per_atom": 326, "magnetic_order": "none"}, "notes_on_the_results": {"notes": ["What a shell has below the lowest energy that is counted, as in the 2s bands of N, O and F, is left out, so its count can be short. That limit may run through a band here, so the marks and centres of N 2p may depend on it."]}, "run_times": {"this_property": ["Our DFT code, r²SCAN+rVV10 single point with density of states (62 atoms, 45 k-points, 350-point k-mesh for the density of states): 2.2 min on 16 vCPUs (AMD EPYC)."]}}